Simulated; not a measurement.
{"formula": "Ca2CrN3", "space_group": "P-1", "property": "dielectric response", "method": {"name": "r²SCAN perturbation theory, at 0 K", "program": "dft"}, "notes": ["In our tests on crystals that have gaps under 1.5 eV and no Pb or Bi, the electronic permittivity was up to 40% off.", "The indices and the reflectance, at normal incidence, hold well below the gap and above the vibrations, and the polarisability is by Clausius and Mossotti's relation. A single permittivity is a mean over directions, and the single index and the reflectance follow from the mean electronic permittivity. The principal indices are listed lowest first, and the birefringence is their spread.", "Tensors have x along a and y in the plane of a and b, and a Born tensor is that of the atom at its site's listed position, with a row for each direction of the field. An element's sites are numbered in the structure's order.", "The listed frequencies are harmonic, at Γ and transverse, with each degenerate set given once. Stability away from Γ wasn't calculated."], "caution": "Some of these results are doubtful; see the notes after them.", "structure": {"cell": {"a": 5.528, "b": 5.698, "c": 6.299, "alpha": 72.66, "beta": 67.87, "gamma": 63.8}, "sites": [["Ca", "2i", 0.0882, 0.186, 0.1749], ["Ca", "2i", 0.3435, 0.5523, 0.3011], ["Cr", "2i", 0.3546, 0.0592, 0.6885], ["N", "2i", 0.1083, 0.3659, 0.7455], ["N", "2i", 0.3094, 0.9001, 0.4921], ["N", "2i", 0.406, 0.8289, 0.9248]], "relaxed_in": "r²SCAN", "starting_structure": "a measured one from the Crystallography Open Database"}, "values": {"static_permittivity": 15.7, "electronic_permittivity": 6.56, "ionic_permittivity": 9.11, "refractive_index": 2.56, "principal_refractive_indices": [2.346, 2.537, 2.784], "birefringence": 0.438, "reflectance_below_the_gap": 0.192, "electronic_polarisability_Å3_per_formula_unit": 12.6, "static_permittivity_tensor": [[16.1, -1.0, -0.2], [-1.0, 15.0, -0.6], [-0.2, -0.6, 15.9]], "electronic_permittivity_tensor": [[5.54, -0.19, -0.08], [-0.19, 6.48, 0.3], [-0.08, 0.3, 7.67]], "born_charges_e": [{"site": "Ca1", "mean": 2.52, "tensor": [[2.7, -0.21, -0.22], [-0.02, 2.23, 0.43], [0.03, 0.35, 2.61]]}, {"site": "Ca2", "mean": 2.62, "tensor": [[2.49, 0.25, 0.21], [-0.01, 2.95, -0.58], [0.01, -0.46, 2.41]]}, {"site": "Cr", "mean": 1.87, "tensor": [[0.38, -0.51, 0.08], [-0.66, 3.16, -0.48], [0.22, -0.5, 2.06]]}, {"site": "N1", "mean": -2.69, "tensor": [[-1.79, 0.84, 0.16], [0.82, -4.47, -0.49], [0.25, -0.83, -1.81]]}, {"site": "N2", "mean": -1.8, "tensor": [[-2.42, -0.46, -0.12], [-0.42, -1.58, 0.11], [-0.05, -0.05, -1.41]]}, {"site": "N3", "mean": -2.5, "tensor": [[-1.36, 0.09, -0.1], [0.3, -2.29, 1.01], [-0.46, 1.49, -3.86]]}], "infrared_active_frequencies_cm-1": [165, 182, 212, 223, 244, 270, 280, 325, 343, 406, 465, 520, 748, 802, 856], "permittivity_that_each_adds": [1.37, 0.49, 1.94, 0.84, 1.71, 0.5, 0.79, 0.01, 0.08, 0.04, 0.11, 0.09, 0.16, 0.62, 0.36], "other_optical_frequencies_cm-1": [135, 174, 186, 195, 220, 233, 236, 265, 274, 329, 380, 423, 443, 500, 595, 740, 822, 914], "highest_polar_longitudinal_frequency_cm-1": 941}, "ground_state": {"method": "r²SCAN", "program": "dft", "energy_above_hull_meV_per_atom": 0, "magnetic_order": "none"}, "notes_on_the_results": {"notes": ["The k-mesh may be coarse for the vibrations. It wasn't refined further, since a small error in their forces would change the static permittivity by under 4%.", "The least direct gap is only 1.11 eV in r²SCAN, whose gaps are usually too narrow, so the electronic permittivity and the figures that follow from it may be too large. In our tests r²SCAN's ε∞ was 7% above measurement in GaAs, but 29% in Cu₂O, whose band edge has d states.", "Of the 9.11 that the ions add to the mean permittivity, 1.94 comes from the vibration at 212 cm⁻¹ (kinetic energy 63% Ca and 27% N), 1.71 from that at 244 cm⁻¹ (45% Ca, 38% N and 17% Cr) and 1.37 from that at 165 cm⁻¹ (70% Ca, 17% N and 13% Cr). The polar vibrations' mean frequency, weighted by what each adds and taken over inverse squares, is 229 cm⁻¹.", "The lowest optical vibration's kinetic energy is 71% Ca and 26% N, and the highest one's 87% N and 13% Cr.", "The structure's symmetry forbids piezoelectricity.", "The remaining notes are on the crystal's structure and ground state.", "At its size, the gap in r²SCAN is typically 20 to 40% too narrow, by our tests, and can be under half the real one."], "on_the_method": {"known_error": "In our tests against measurements, in r²SCAN, electronic permittivities over 5, in transition metals' compounds, were typically 16% too high (12 crystals), and static ones under 20 in those compounds were 13% off (10, mostly measured at room temperature)."}}, "run_times": {"this_property": ["r²SCAN DFPT Γ-point phonons, permittivity and Born charges with their ground state (12 atoms, 168 k-points, further k-points of its own for the field's response): 59 s on 16 vCPUs (AMD EPYC)."]}}